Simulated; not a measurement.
{"formula": "Sc8Ni2Ag", "space_group": "C2/m", "property": "electric field gradients and quadrupole couplings", "method": {"name": "r²SCAN", "program": "our DFT code", "known_error": "In our tests on 74 crystals, none a known magnet or with a U, 83 quadrupole couplings lay typically 10% from the measured ones, but small ones can be far off, and in four salts with nearly degenerate d orbitals Fe's Mössbauer splittings were mostly 1.6 to 3 times too large."}, "notes": ["The gradients are for atoms at rest. Vzz is the tensor's principal value of largest size. A coupling is the size of eQVzz/h, for the isotope's tabulated quadrupole moment Q (Stone, IAEA, INDC(NDS)-0833, 2021). A site's number counts its element's sites in the structure's order.", "The gradient at Ni is less sure than the known error says. In our repeats of gradients over 0.3 × 10²¹ V/m² that passed our other checks, our DFT code's and VASP's sizes differed by over a quarter at 17 of 48 sites of Ni and 12 of 44 of Ir, against 4% of all others.", "The gradients are those of the magnetic state, whose order, uneven filling of the orbitals or slight distortion can give a site a gradient or an asymmetry that the structure's symmetry forbids. Where it makes a site's atoms differ, the largest is given. An NQR line leaves out the hyperfine field of that order, which would split it.", "The remaining notes are on the crystal's structure and ground state.", "r²SCAN can give a metal moments that are too large, or that the real one lacks, and can choose the wrong order."], "caution": "Some of these results are doubtful; see the notes after them.", "values": {"sites": {"Sc1": {"Vzz_1e21_V_per_m2": -0.59, "asymmetry": 0.2, "Vzz_axis": "at 41° to its shortest bond (to Ni)", "isotope": "45Sc", "quadrupole_coupling_size_MHz": 3.15, "highest_NQR_line_MHz": 0.672}, "Sc2": {"Vzz_1e21_V_per_m2": 1.17, "asymmetry": 0.44, "Vzz_axis": "at 74° to its shortest bond (to Ni)", "isotope": "45Sc", "quadrupole_coupling_size_MHz": 6.22, "highest_NQR_line_MHz": 1.31}, "Sc3": {"Vzz_1e21_V_per_m2": 3.16, "asymmetry": 0.13, "Vzz_axis": "at 76° to its shortest bond (to Ni)", "isotope": "45Sc", "quadrupole_coupling_size_MHz": 16.8, "highest_NQR_line_MHz": 3.59}, "Sc4": {"Vzz_1e21_V_per_m2": 1.43, "asymmetry": 0.39, "Vzz_axis": "along c", "isotope": "45Sc", "quadrupole_coupling_size_MHz": 7.61, "highest_NQR_line_MHz": 1.61}, "Ni": {"Vzz_1e21_V_per_m2": 4.13, "asymmetry": 0.66, "isotope": "61Ni", "quadrupole_coupling_size_MHz": 16.2, "highest_NQR_line_MHz": 8.66}, "Ag": {"Vzz_1e21_V_per_m2": -9.19, "asymmetry": 0.01}}}, "structure": {"cell": {"a": 16.362, "b": 3.323, "c": 8.684, "beta": 101.3}, "sites": [["Sc", "4i", 0.1597, 0, 0.5083], ["Sc", "4i", 0.1776, 0, 0.8842], ["Sc", "4i", 0.366, 0, 0.821], ["Sc", "4i", 0.4719, 0, 0.3134], ["Ni", "4i", 0.2563, 0, 0.276], ["Ag", "2a", 0, 0, 0]], "relaxed_in": "r²SCAN", "starting_structure": "a calculated one from the Alexandria database"}, "ground_state": {"method": "r²SCAN", "program": "our DFT code", "energy_above_hull_meV_per_atom": 83, "magnetic_order": "antiferromagnetic"}, "notes_on_the_results": {"notes": ["At Ni and Ag, a coarser mesh of k-points may change the gradient by up to a quarter, or by 0.04 × 10²¹ V/m² where it is small."]}, "run_times": {"this_property": ["Our DFT code, r²SCAN single point with electric field gradients, 2 runs (22 atoms, spin-polarised): 6.8 min (225 k-points) and 15 min (480 k-points) on 16 vCPUs (Intel Xeon)."]}}